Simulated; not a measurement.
{"material": "amorphous Zr₆₁Si₃₉ oxide", "nominal_atomic_percent": {"O": 66.67, "Si": 13.0, "Zr": 20.33}, "how_its_cells_were_made": "The learned potential PET-MAD-S 1.6 cooled 6 melts of about 100 atoms (starting temperature 4000 K) at 87 to 89 K/ps, with its pressure corrected to DFT's, to 45% of their starting temperature, and then to 300 K in a few ps. VASP, in r²SCAN+rVV10 without spin, then relaxed each glass's atoms and volume at 0 K. Springs kept the hot anions from pairing. So fast a quench leaves more disorder than a real glass has, and the composition may really crystallise or unmix.", "cell": "Number 1 of 6. One cell's values scatter about the glass's.", "atoms_in_the_cell": {"O": 66, "Si": 13, "Zr": 20}, "structure": {"method": "A learned potential's quench, last relaxed in r²SCAN+rVV10 by our DFT code.", "cubic_cell_side_angstrom": 11.003, "positions_angstrom": {"O": [[1.73, 2.54, 2.35], [5.46, 6.91, 10.74], [4.69, 2.04, 5.97], [1.18, 6.49, 3.08], [2.86, 7.1, 9.23], [0.07, 4.51, 1.81], [5.22, 10.96, 1.04], [3.48, 9.99, 2.83], [5.07, 8.54, 8.55], [3.53, 10.02, 10.02], [5.52, 3.87, 4.1], [4.16, 7.54, 3.88], [10.45, 10.88, 6.68], [10.67, 1.52, 8.74], [7.1, 9.91, 7.6], [3.03, 1.42, 4.13], [8.93, 8.43, 3.56], [8.93, 2.9, 10.52], [1.18, 6.35, 6.07], [0.25, 4.32, 4.52], [10.41, 8.17, 0.88], [3.71, 4.29, 10.01], [3.57, 5.13, 2.11], [1.55, 0.3, 0.99], [5.66, 8.73, 1.82], [4.88, 2.19, 2.27], [7.71, 2.17, 2.91], [10.19, 5.49, 9.94], [9.62, 5.99, 3.01], [7.0, 9.74, 10.17], [3.87, 1.79, 10.86], [7.28, 7.26, 7.9], [10.3, 2.0, 1.79], [10.65, 10.89, 3.92], [7.06, 6.63, 3.52], [6.88, 4.91, 9.91], [3.3, 7.87, 0.92], [10.86, 8.63, 5.48], [7.42, 1.02, 8.76], [7.07, 1.25, 5.84], [0.95, 4.56, 8.21], [1.34, 6.11, 0.01], [1.71, 10.55, 5.34], [3.47, 4.18, 7.45], [5.83, 8.46, 5.95], [8.75, 6.33, 5.42], [9.46, 10.22, 9.0], [5.31, 2.6, 8.5], [8.11, 6.56, 0.54], [5.85, 10.85, 3.65], [3.11, 4.22, 4.89], [10.16, 6.78, 7.58], [8.99, 3.9, 8.09], [0.92, 2.9, 10.83], [4.04, 10.79, 7.25], [6.77, 4.37, 7.11], [1.29, 2.37, 6.3], [3.31, 8.12, 6.37], [1.04, 9.3, 2.71], [2.75, 1.98, 8.56], [8.79, 10.75, 1.29], [1.04, 8.22, 7.86], [1.27, 10.57, 8.67], [5.04, 6.06, 5.59], [6.12, 5.11, 1.46], [6.55, 2.1, 0.15]], "Si": [[6.69, 5.9, 0.17], [0.5, 2.95, 1.38], [0.11, 10.25, 5.35], [5.09, 10.09, 2.48], [0.11, 5.3, 3.3], [0.25, 7.53, 6.6], [4.52, 7.6, 5.48], [5.15, 1.59, 0.77], [7.85, 10.45, 9.01], [6.3, 8.46, 7.51], [10.73, 0.0, 8.27], [3.76, 3.23, 8.8], [8.56, 6.91, 3.93]], "Zr": [[1.76, 0.26, 2.98], [10.58, 3.4, 9.3], [3.39, 3.32, 3.14], [2.5, 7.98, 2.67], [3.0, 8.96, 8.19], [10.07, 6.28, 0.75], [5.22, 8.98, 10.8], [2.31, 0.68, 10.22], [6.26, 1.75, 4.09], [9.96, 9.52, 2.29], [0.88, 6.39, 9.02], [5.83, 0.83, 7.27], [8.35, 5.73, 7.26], [5.38, 5.76, 3.19], [2.77, 1.12, 6.18], [8.45, 1.66, 1.17], [3.35, 6.0, 0.01], [5.04, 4.15, 6.18], [7.33, 3.17, 9.19], [1.54, 4.33, 6.15]]}}, "density": {"method": "The volume that VASP's r²SCAN+rVV10 gave after the learned potential's quench.", "known_error": "It was 4% from the measured density (root mean square) in 45 oxide glasses and dense films.", "g_per_cm3": 4.05}, "thermal_conductivity": {"method": "Calculated by the harmonic theory of Allen and Feldman, in r²SCAN+rVV10 without spin, by our plane-wave PAW DFT code. That relaxed the cell's atoms again at its volume, to 0.003 eV/Å, and found its force constants by perturbation theory, at 500 eV and Γ. They were interpolated to 4×4×4 wavevectors, with the long-ranged forces of the Born charges. A mode's diffusivity sums its couplings to the others by the heat flux, and we gave that sum's delta function a Gaussian's standard deviation of 1.3 meV, which is four spacings of the lower half of the modes. The modes have Bose–Einstein statistics, and the structure is frozen at every temperature. Anharmonicity, the long free paths of sound waves, any electrons' heat and a film's interfaces are left out.", "known_error": "It usually reads low, and it failed its check on films. For about 55 bulk oxide glasses at room temperature, it gave a median 0.8 of the measured value, and 0.65 to 1.1 for eight in ten. About a quarter of those were measured as diffusivities, which we multiplied by our own heat capacities. For 19 oxide and nitride films the median was 0.8 too, but that range was 0.5 to 1.6, and it predicted the changes between one laboratory's films no better than assuming none. In–Zn and In–Ga–Zn oxides read 0.45 to 0.75, and no oxide of Hf or Zr could be checked. Other temperatures are nearly unchecked, and the cold values can be much lower still, as Si₃N₄'s was at 100 K.", "at_300_k_w_per_m_k": 0.836, "along_x_y_and_z_at_300_k_w_per_m_k": [0.79, 0.864, 0.854], "by_temperature_w_per_m_k": {"100 K": 0.436, "150 K": 0.592, "200 K": 0.701, "250 K": 0.779, "300 K": 0.836, "400 K": 0.911, "500 K": 0.956, "600 K": 0.984}}, "dielectric_response": {"method": "Perturbation theory in r²SCAN+rVV10 by our DFT code, on a shifted 2×2×2 mesh, with the ions' part from the harmonic modes at Γ. One soft mode can dominate that part in a cell.", "known_error": "These weren't themselves checked against measurements. In 356 oxide cells both constants were a median 2% above those of a method in VASP, whose static constant erred by about 25% against measured oxides. That one was 1.6 to 1.8 times too high for five of nine films with much La or Zr, and only 0.4 to 0.6 of the four highest measured constants, those of Nb₂O₅, SrTa₂O₆, LaLuO₃ and a bismuth borate.", "electronic_dielectric_constant": 3.51, "static_dielectric_constant": 13.5, "mean_born_charges_e": {"O": -2.19, "Si": 3.63, "Zr": 4.88}}, "run_times": ["r²SCAN+rVV10 relaxation, perturbation theory with a field and Allen–Feldman sums in our DFT code (99 atoms): 519 s on 16 vCPUs (AMD EPYC)."]}